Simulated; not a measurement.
{"formula": "Tb2NiAs2", "space_group": "P6_3/mmc", "property": "optical response and colour of a metal", "method": {"name": "r²SCAN", "program": "our DFT code", "known_error": "In our tests on 21 metals, its reflectance near 633 nm missed the measured one by 4 percentage points in the median, but by 19 to 28 in copper, TiN and AuAl₂, and in an earlier test by 38 in VN."}, "notes": ["The spectrum is that of independent particles, without local fields or spin–orbit coupling. The free electrons' damping isn't calculated, but taken as 0.1 eV. The transitions between bands are smeared by 0.1 eV, and their lifetimes, which would smooth peaks and dips, are left out.", "A reflectance is a flat surface's at normal incidence, and the colour is that of its mirror reflection in daylight. They and ε are means over polarisations. The film is free-standing and has that mean ε, and the sunlight is AM1.5G. The sphere is far smaller than the wavelength, and a value for a range is a mean over photon energy.", "The 4f electrons of Tb are held in the core, so every transition from or to them is missing.", "The lowest plasmon is taken as the first energy at which ε₁ rises through zero with an ε₂ under 2, or under 5 if that zero is sharp. The strongest peak of energy loss can lie far higher. Over 8 eV ε₁ often grazes zero, so the plasmon can be many eV wide, and another zero could have counted. Its energy hasn't been tested against measurement.", "The remaining notes are on the crystal's structure and ground state.", "Tb is calculated as trivalent, with its 4f electrons held in the core, so their moment and levels are left out. Its PAW file is pslibrary's, regenerated with an added f projector that was set by agreement with VASP."], "values": {"unscreened_plasma_energy_of_free_electrons_eV": 2.13, "least_unscreened_plasma_energy_over_polarisations_eV": 1.64, "polarisation_of_plasmon_and_onset": "across c", "lowest_plasmon_eV": 16.61, "interband_onset_eV": null, "reflectance_percent": {"450 nm": 37, "550 nm": 41, "633 nm": 43, "650 nm": 42}, "permittivity_at_633_nm": {"ε1": 8.0, "ε2": 10}, "interband_ε2": {"0.5 eV": 2.1, "0.75 eV": 8.3, "1 eV": 15, "1.25 eV": 25, "1.5 eV": 15, "2 eV": 10, "3 eV": 10, "5 eV": 9.6}, "colour_CIELAB": {"L*": 70, "a*": 1, "b*": 4, "C*": 4}, "sunlight_absorbed_by_an_opaque_piece_percent": 57, "daylight_through_a_10_nm_film_percent": 34, "width_of_hyperbolic_range_eV": 0.13, "absorption_of_a_small_sphere_in_water_um2_per_um3": {"400 to 700 nm": 14, "700 to 1350 nm": 5.4}, "mean_interband_ε2_from_800_to_2500_nm": 14}, "structure": {"cell": {"a": 4.086, "c": 14.331}, "sites": [["Tb", "4f", "1/3", "2/3", 0.6175], ["Ni", "2b", 0, 0, 0.25], ["As", "2a", 0, 0, 0], ["As", "2c", "1/3", "2/3", 0.25]], "relaxed_in": "r²SCAN", "starting_structure": "a calculated one from the Materials Project"}, "ground_state": {"method": "r²SCAN", "program": "our DFT code", "energy_above_hull_meV_per_atom": 28, "magnetic_order_without_4f_moments": "none"}, "notes_on_the_results": {"notes": ["The free electrons' plasma energy is 2.13 eV (2.3 across c and 1.6 along c). The plasmon is given for light polarised across c, where the crystal conducts best. That polarisation's ε₁ first rises through zero at 0.56 eV, but with an ε₂ of 5.1 that is too damped to count as a plasmon. The lowest zero that is sharp, or has little loss, is the plasmon at 16.61 eV.", "Up to 8 eV, the mean ε₂ of the transitions between bands has local peaks of 25 at 1.2 eV, 13 at 2.3 eV and 11 at 5.4 eV. For light polarised across c, the ε₂ of the transitions between bands is already over 1 at 0.3 eV, the lowest energy that is looked at, so no onset is given. A clear window, in which it stays under 1 just above the plasmon, is looked for only where the plasmon lies under 5 eV.", "At 633 nm, by axis, ε is 13 + 9.2i across c and −2.9 + 12i along c. Depending on the polarisation, it reflects 38% across c and 51% along c, a contrast of 13 points.", "The absorption of a small sphere of it in water has no strong, clear peak between 0.5 and 5 eV, but rises to 36 μm² per μm³ by 5 eV. The sphere's plasmon needs ε₁ near −3.5 and a small ε₂.", "From 0.37 eV to 0.50 eV the crystal is hyperbolic: ε₁ is negative for one polarisation and positive for another, and in both larger in size than ε₂. The loss matters least at 0.44 eV, where ε is −18 + 13i across c and 14 + 3.5i along c. Its lower end is set by the positive ε₁, and just beyond it ε is 6.2 + 6.3i along c. Its upper end is set by the negative ε₁, and just beyond it ε is −6.4 + 6.6i across c."]}, "run_times": {"this_property": ["Our DFT code, r²SCAN single point with independent-particle optics (10 atoms, 363 k-points, 90 empty bands): 24 min on 4 vCPUs (AMD EPYC)."]}}